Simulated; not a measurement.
{"formula": "K2ScSbTe4", "space_group": "P2/m", "property": "refractive index and optical absorption", "method": {"name": "r²SCAN+rVV10 by independent particles, moved to HSE06's gap, without excitons, local fields, phonons or spin–orbit coupling", "program": "dft", "known_error": "In our tests on 54 crystals with direct gaps over 1.2 eV, it missed the refractive index measured below the gap by 3% on average, while Abbe numbers were about a quarter too high, and absorption near the edge was often only half the measured."}, "notes": ["If p, d or f levels of Sb and Te form a band edge, spin–orbit coupling mixes them, which can shrink the spread between polarisations.", "The onsets share the error of HSE06's gap. In our tests on 150 semiconductors to which it gave 1 to 4 eV, HSE06 missed the measured gap by 0.3 eV on average, and was up to about 1 eV too narrow in ionic ones.", "Coordinates of k are in the reciprocal axes of the conventional cell.", "The remaining notes are on the crystal's structure and ground state.", "The gap in r²SCAN+rVV10 is typically 20 to 30% too narrow, by our tests.", "With spin–orbit coupling a gap in r²SCAN+rVV10 is usually too narrow, so it needn't be nearer the real one than the gap without."], "caution": "Some of these results are doubtful; see the notes after them.", "values": {"refractive_index_at_long_wavelengths": 3.13, "electronic_permittivity": 9.86, "refractive_index_at_589_nm": 4.69, "refractive_index_at_589_nm_by_polarisation": {"perpendicular to the ab plane": 3.2, "along a": 5.27, "along b": 5.6}, "birefringence_at_long_wavelengths": 0.603, "birefringence_at_589_nm": 2.401, "abbe_number": null, "onset_of_direct_absorption_at_1_per_μm_eV": 1.78, "onset_above_band_gap_eV": 0.09, "onset_of_direct_absorption_at_10_per_μm_eV": 1.98, "direct_absorption_at_589_nm_per_μm": 25, "efficiency_of_an_ideal_solar_cell_0.5_μm_thick_by_direct_absorption_percent": 26.2}, "structure": {"cell": {"a": 7.628, "b": 4.361, "c": 8.443, "beta": 107.07}, "sites": [["K", "1a", 0, 0, 0], ["K", "1e", 0.5, 0.5, 0], ["Sc", "1f", 0, 0.5, 0.5], ["Sb", "1g", 0.5, 0, 0.5], ["Te", "2m", 0.2251, 0, 0.701], ["Te", "2n", 0.2541, 0.5, 0.2946]], "relaxed_in": "r²SCAN+rVV10", "starting_structure": "a calculated one from the Alexandria database"}, "ground_state": {"method": "r²SCAN+rVV10", "program": "dft", "energy_above_hull_meV_per_atom": 1, "magnetic_order": "none"}, "notes_on_the_results": {"notes": ["Every transition is moved up by 0.28 eV, which makes the least direct gap 1.69 eV, as in HSE06. That is also its band gap.", "The transition across r²SCAN+rVV10's least direct gap, at the zone-boundary point k = (0.5, 0, 0), is allowed: its Kane energy 2|p|²/m is 2.22 eV, as a mean over polarisations.", "Some polarisation reaches 1 per μm at 1.71 eV, and at 2.31 eV all of them do, a spread of 0.60 eV. The first polarisation lies at 6° from a and the last perpendicular to the ab plane, 85° apart.", "Up to 9 eV, the mean ε₂, smoothed by 0.1 eV, has peaks of 15 at 2.2 eV, 15 at 3.5 eV and 4.8 at 6.4 eV.", "Light of 589 nm lies above the direct gap, so the index there is the real part of a complex one, which we haven't tested and which can change fast with the wavelength. The mean index doesn't rise from 656 nm to 486, where it is 4.26 and 3.31, so it has no Abbe number.", "The mean indices, the absorption, its onsets and the efficiency are from n and k averaged over the three principal polarisations, whose permittivities are the eigenvalues of the complex tensor. The electronic permittivity is the mean of those eigenvalues in the static limit, and so needn't be the mean index squared. At 589 nm the three polarisations have indices of 3.20, 5.27 and 5.60, and coefficients 4πk/λ of 0.55, 48 and 27 per μm. The onsets that are given for single polarisations are for linear ones, which needn't be these. Where the polarisations differ much, a real film or powder can be far from their mean, depending on its grains' size and orientation.", "Sunlight (AM1.5G) offers 22.7 mA/cm² above the band gap of 1.69 eV, of which a film 500 nm thick on a mirror, with no reflection at its front, absorbs 20.5. With only the radiative loss of a perfect absorber with that gap, a film's efficiency would be 26.2%.", "Spin–orbit coupling, which is left out, narrows the least direct gap by 0.20 eV, and may move the onsets by as much."]}, "run_times": {"this_property": ["HSE06 single point with band energies (8 atoms, 54 k-points, bands at 8 k-points): 26 s on 16 vCPUs (Intel Xeon).", "r²SCAN+rVV10 single point with independent-particle optics (8 atoms, 72 k-points, 36-point k-mesh for the optics, 106 bands, k·p interpolation between the k-points): 84 s on 4 vCPUs (Intel Xeon).", "r²SCAN+rVV10 single point with independent-particle optics (8 atoms, 72 k-points, 1 k-point for the optics, 19 empty bands): 40 s on 4 vCPUs (Intel Xeon).", "Together these used 15 vCPU-minutes."]}}